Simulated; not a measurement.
{"material": "amorphous Zn₇₈W₁₅In₇ oxide", "family": "amorphous oxide semiconductors", "design": {"base": "Zn", "second": "In", "second_percent": 7, "third": "W", "third_percent": 15, "fourth": null, "fourth_percent": 0}, "nominal_atomic_percent": {"In": 3.0, "O": 57.17, "W": 6.42, "Zn": 33.4}, "method": "One cell of this glass, which learned potentials quenched from the melt and DFT then relaxed. One cell's values scatter about the glass's. Springs kept the hot anions from pairing. So fast a quench leaves more disorder than a real glass has, and the composition may really crystallise or unmix. VASP then calculated the cells in r²SCAN+rVV10 at one k-point, without spin. A cell counts as relaxed if no force is over 0.15 eV/Å. A learned potential proposes how the ions follow a strain or a field, and directions in which it slides are pinned. That can leave one cell's modulus a fifth too high. The moduli are Voigt's averages, an upper bound. Neighbours are counted within 1.32 times the cation's usual distance to its three nearest anions, and their means are over the cations. The mean bond length averages each kind of bond's median. The formation energy is from the elements' crystals and molecules, whose runs had their own cutoff and k-meshes, with no correction. The electrons' responses are plain r²SCAN's. ε∞ is from our DFT code, by perturbation theory on a 3×3×3 mesh, with the cells as VASP had relaxed them. The ions' part of κ is VASP's, with Born charges from a finite field at one k-point. The spectrum is VASP's, of independent electrons on a 3×3×3 mesh, with the empty bands raised by HSE06's shift. Tauc's line is fitted where α is 30,000 to 200,000 per cm, and no gap is given where it ends well below the cells' lowest transitions. The index is at 633 nm, from our DFT code's ε∞, with that spectrum's dispersion.", "check_against_measurements": {"summary": "Against measurements on dense films and bulk glasses of oxides and oxynitrides, this method's mean error, and its root-mean-square error in a change, were: density 1% low and 5% (45 cases); Young's modulus 18% low and 21% (29 cases); index 1% high and 3% (34 cases); dielectric constant κ 3% low and 37% (76 cases); Tauc gap 13% low and 23% (31 cases, and 1 with no value). Over amorphous materials of all sorts, they were 1% high and 2% for 50 bond lengths, and 1% high and 13% for 53 coordination numbers. No formation energy or thermal conductivity was compared. Those cases had ε∞ from VASP's finite field at one k-point, so the index and κ with our DFT code's ε∞ haven't been compared with measurements.", "properties": {"density": {"bar": "met", "least_change_taken_as_resolved": "12%"}, "Young's modulus": {"bar": "missed, with an error in a change of 21% (23% among films), against a bar of 11% and 64% for predicting no change", "least_change_taken_as_resolved": "26%"}, "refractive index": {"bar": "missed, with an error in a change of 4.1% among films, against a bar of 3.5% and 19% for predicting no change", "least_change_taken_as_resolved": "7%"}, "dielectric constant κ": {"bar": "missed, with an error in a change of 37% (45% among films), against a bar of 15% and 90% for predicting no change", "least_change_taken_as_resolved": "57%"}, "mean bond length": {"bar": "missed, with an error in a change of 2.7% among films, against a bar of 2% and 22% for predicting no change", "least_change_taken_as_resolved": "4%"}, "mean coordination number": {"bar": "missed, with an error in a change of 13% (15% among films), against a bar of 10% and 69% for predicting no change", "least_change_taken_as_resolved": "17%"}}}, "atoms_in_the_cell": {"In": 2, "O": 58, "W": 7, "Zn": 34}, "density_g_per_cm3": 6.224, "youngs_modulus_gpa": 77.32, "mean_coordination": 4.395, "mean_bond_length_angstrom": 1.97, "formation_energy_ev_per_atom": -1.773, "static_dielectric_constant": 15.616, "refractive_index": 2.09, "bulk_modulus_gpa": 82.968, "shear_modulus_gpa": 28.751, "electronic_dielectric_constant": 4.16, "hse06_gap_between_levels_at_gamma_ev": 3.381, "failures": [], "structure_from_the_learned_potential": {"cubic_cell_side_angstrom": 10.827, "positions_angstrom": {"In": [[4.74, 9.836, 9.949], [3.314, 0.715, 4.606]], "O": [[0.232, 5.656, 7.147], [1.867, 5.403, 9.206], [3.24, 6.812, 1.479], [1.446, 2.381, 9.667], [4.102, 2.358, 0.818], [0.708, 10.569, 8.76], [1.472, 2.839, 6.949], [5.841, 2.023, 3.082], [1.006, 9.365, 0.655], [2.221, 10.561, 6.139], [7.144, 7.061, 4.085], [10.365, 0.159, 3.174], [7.734, 9.766, 5.047], [1.991, 3.867, 1.004], [9.392, 1.504, 10.624], [5.99, 0.424, 0.329], [10.046, 6.06, 4.153], [5.022, 10.319, 5.12], [5.687, 8.178, 8.892], [6.85, 6.413, 1.485], [1.284, 1.253, 1.442], [4.602, 5.253, 10.274], [9.254, 8.406, 2.554], [1.712, 1.93, 4.182], [8.204, 9.5, 0.127], [10.051, 0.574, 6.383], [2.916, 8.729, 9.208], [0.19, 6.429, 1.681], [6.824, 4.44, 5.034], [8.331, 6.577, 6.85], [5.031, 5.115, 3.098], [0.233, 7.822, 9.205], [10.501, 3.333, 2.333], [10.44, 8.455, 5.282], [4.856, 10.687, 8.0], [3.373, 10.503, 2.687], [8.102, 0.938, 1.854], [2.121, 4.792, 4.136], [7.962, 9.074, 7.678], [7.533, 0.708, 9.035], [6.287, 5.708, 7.854], [7.161, 3.463, 0.039], [4.551, 7.847, 3.988], [2.725, 7.898, 6.478], [9.69, 2.994, 5.212], [3.585, 5.278, 6.663], [4.283, 3.061, 8.716], [3.014, 0.252, 10.423], [6.56, 9.415, 2.876], [7.985, 6.908, 9.646], [1.354, 8.41, 3.359], [6.736, 1.564, 6.496], [9.681, 4.797, 10.331], [5.115, 8.642, 0.76], [4.19, 2.321, 5.659], [7.973, 4.389, 2.627], [8.852, 3.501, 7.758], [5.91, 7.959, 6.223]], "W": [[10.624, 7.429, 3.074], [1.24, 9.188, 9.728], [2.431, 1.853, 0.218], [6.715, 5.466, 3.464], [7.841, 0.387, 10.772], [6.064, 8.946, 4.627], [7.152, 7.403, 8.152]], "Zn": [[3.157, 5.809, 3.034], [2.06, 6.341, 7.442], [4.881, 1.787, 7.43], [1.591, 3.364, 2.924], [1.005, 0.935, 7.218], [10.733, 1.384, 4.647], [9.27, 9.631, 6.297], [10.672, 5.885, 9.095], [2.724, 5.484, 0.108], [6.03, 2.443, 4.897], [8.822, 3.103, 9.64], [4.601, 5.031, 8.314], [4.926, 0.757, 1.992], [5.08, 6.732, 0.495], [8.527, 10.266, 3.236], [1.275, 10.297, 2.403], [4.262, 6.849, 5.742], [10.621, 3.814, 6.74], [3.796, 8.592, 2.28], [0.128, 4.514, 0.873], [7.14, 2.705, 1.882], [2.34, 3.628, 8.489], [2.774, 3.691, 5.587], [9.997, 6.781, 6.06], [7.895, 5.398, 0.181], [7.639, 4.723, 6.833], [7.095, 8.355, 1.333], [5.276, 3.396, 10.435], [10.068, 1.548, 1.717], [9.596, 4.181, 3.765], [3.579, 9.486, 7.203], [6.773, 10.608, 7.401], [8.617, 1.893, 6.614], [1.448, 8.913, 5.41]]}}, "structure_relaxed_by_dft": {"cubic_cell_side_angstrom": 10.759, "positions_angstrom": {"In": [[4.704, 9.73, 9.858], [3.33, 0.774, 4.547]], "O": [[0.214, 5.662, 7.13], [1.795, 5.418, 9.217], [3.222, 6.815, 1.474], [1.384, 2.366, 9.595], [4.084, 2.273, 0.848], [0.704, 10.53, 8.703], [1.443, 2.857, 6.91], [5.781, 1.915, 3.096], [0.971, 9.297, 0.672], [2.177, 10.549, 6.045], [7.034, 7.022, 4.064], [10.335, 0.178, 3.211], [7.618, 9.716, 5.04], [2.027, 3.819, 0.962], [9.383, 1.47, 10.573], [5.987, 0.417, 0.248], [9.933, 6.038, 4.075], [4.877, 10.155, 5.136], [5.699, 8.04, 8.916], [6.85, 6.376, 1.477], [1.27, 1.229, 1.416], [4.596, 5.209, 10.258], [9.121, 8.397, 2.504], [1.761, 2.027, 4.146], [8.197, 9.397, 0.064], [9.995, 0.575, 6.34], [2.9, 8.611, 9.161], [0.139, 6.413, 1.6], [6.745, 4.399, 4.955], [8.257, 6.504, 6.719], [4.995, 5.022, 2.965], [0.194, 7.814, 9.115], [10.496, 3.326, 2.326], [10.352, 8.414, 5.167], [4.857, 10.603, 7.943], [3.33, 10.442, 2.676], [8.067, 0.865, 1.841], [2.124, 4.891, 4.144], [7.963, 8.97, 7.637], [7.603, 0.669, 8.897], [6.266, 5.613, 7.813], [7.12, 3.377, 0.041], [4.446, 7.701, 3.973], [2.685, 7.879, 6.444], [9.607, 2.996, 5.186], [3.522, 5.244, 6.717], [4.196, 3.007, 8.734], [2.97, 0.208, 10.32], [6.421, 9.353, 2.878], [8.076, 6.785, 9.531], [1.347, 8.33, 3.308], [6.682, 1.558, 6.461], [9.619, 4.716, 10.276], [5.122, 8.62, 0.776], [4.167, 2.344, 5.66], [7.917, 4.31, 2.576], [8.792, 3.47, 7.719], [5.883, 7.896, 6.249]], "W": [[10.517, 7.408, 3.005], [1.236, 9.145, 9.672], [2.408, 1.836, 0.195], [6.657, 5.423, 3.372], [7.835, 0.358, 10.649], [5.98, 8.824, 4.602], [7.149, 7.31, 8.089]], "Zn": [[3.235, 5.988, 3.169], [2.023, 6.389, 7.501], [4.857, 1.794, 7.425], [1.676, 3.47, 2.895], [1.003, 0.967, 7.204], [10.737, 1.433, 4.644], [9.229, 9.564, 6.246], [10.479, 5.911, 9.048], [2.71, 5.504, 0.146], [5.991, 2.463, 4.874], [8.783, 3.044, 9.579], [4.576, 4.979, 8.321], [4.924, 0.677, 1.924], [5.068, 6.73, 0.474], [8.49, 10.242, 3.277], [1.271, 10.233, 2.401], [4.232, 6.789, 5.816], [10.533, 3.831, 6.713], [3.737, 8.574, 2.229], [0.167, 4.469, 0.837], [7.086, 2.61, 1.891], [2.268, 3.669, 8.465], [2.731, 3.702, 5.557], [9.946, 6.748, 5.984], [7.846, 5.314, 0.173], [7.586, 4.645, 6.738], [7.134, 8.326, 1.359], [5.232, 3.343, 10.427], [10.026, 1.547, 1.733], [9.531, 4.151, 3.719], [3.567, 9.49, 7.063], [6.751, 10.502, 7.301], [8.564, 1.864, 6.587], [1.438, 8.881, 5.328]]}}, "run_times": ["melt and quench on the learned potential PET-MAD-S 1.6, 6 runs (100 to 102 atoms): 8,297 to 13,241 s each on 4 vCPUs (AMD EPYC).", "r²SCAN response to a field in our DFT code, 4 runs (100 to 102 atoms): 30 to 32 s each on one H100."]}